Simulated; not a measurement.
{"formula": "BiAsO4", "space_group": "Pmn2_1", "property": "relaxed structure and formation energy", "method": {"name": "r²SCAN", "program": "dft", "known_error": "On oxides and halides in our tests, it missed measured formation enthalpies by 0.07 eV per atom and volumes by 1% on average. Its competing phases and elements may have used any of our builds. Put on one zero, their energies agreed within 0.13 meV per atom in nine of ten, but about one magnetic run in fifty ended in another state."}, "notes": ["A learned potential took the relaxation's first steps, and DFT finished it. No distortion of lower symmetry was looked for, except any that an order of spins or orbitals brings, so the crystal may be unstable against one.", "The values with spin–orbit coupling rest on a further run, with no atom moved. All the others leave it out. In our tests on four compounds of Pb, formation energies lay 0.12 eV per atom below measured enthalpies on average without the coupling, and 0.03 below with it.", "The hull is built from a list of measured and predicted phases of these elements, in the same method. Most of those were relaxed by a learned potential and then loosely by DFT, which in a few left the potential's cell as it was.", "Without spin–orbit coupling, which lowers free atoms of Tl, Pb, Bi and Po, the cohesive energy is too high.", "A label such as O1 counts that element's sites, in the structure's order.", "The formation energy is relative to rhombohedral Bi, black As (not its usual form) and O₂ molecules.", "With spin–orbit coupling a gap in r²SCAN is usually too narrow, so it needn't be nearer the real one than the gap without."], "caution": "Some of these results are doubtful; see the notes after them.", "values": {"formation_energy_eV_per_atom": -1.392, "energy_above_hull_meV_per_atom": 37, "cohesive_energy_eV_per_atom": 4.14, "band_gap_eV": 3.7, "gap_is_direct": false, "least_direct_gap_eV": 3.72, "density_g_per_cm3": 6.6, "volume_Å3_per_atom": 14.6, "magnetic_order": "none", "formation_energy_with_spin_orbit_eV_per_atom": -1.302, "band_gap_with_spin_orbit_eV": 2.84, "least_direct_gap_with_spin_orbit_eV": 2.96, "dimensions_of_bonding": 3, "is_polar": true, "nearest_neighbours_Å": {"As–O": 1.67, "Bi–O": 2.29}, "neighbours": {"Bi": "6 O (2 at 2.29, 2 at 2.42 and 2 at 2.46 Å)", "As": "4 O (1 at 1.67, 1 at 1.68 and 2 at 1.71 Å) [AsO₄ tetrahedron, angles 98 to 115°]", "O1": "1 As at 1.67 Å and 1 Bi at 2.29 Å (As–O–Bi 131°)", "O2": "1 As at 1.68 Å and 1 Bi at 2.29 Å (As–O–Bi 120°)", "O3": "1 As at 1.71 Å and 2 Bi at 2.42 and 2.46 Å"}, "lowest_mixture_of_other_formulas": [{"formula": "Bi3O2(AsO4)2", "space_group": "P-1", "share_of_atoms": 0.833, "formation_energy_eV_per_atom": -1.305, "structure_is_from": "the Materials Project"}, {"formula": "AsO2", "space_group": "Pnma", "share_of_atoms": 0.167, "formation_energy_eV_per_atom": -1.238, "structure_is_from": "the Materials Project"}], "energy_above_that_mixture_meV_per_atom": -98}, "measured": ["Measured on BiAsO4 (rooseveltite, monazite type, P21/c): density 6.86 g/cm³.", "Measured on BiAsO4 (phase not stated): density 7.14 g/cm³.", "Measured on BiAsO4 (monoclinic, P21/c): density 7.14 g/cm³ (298 K).", "Measured on BiAsO4 (phase not stated): formation enthalpy -1.3736 eV/atom (298.15 K).", "Measured on BiAsO4 (phase not stated): formation enthalpy -795.21 kJ/mol (298.15 K).", "Measured on BiAsO4 (P21/c): volume 13.35 Å³/atom (diffraction)."], "structure": {"cell": {"a": 7.094, "b": 5.035, "c": 4.904}, "sites": [["Bi", "2a", 0, 0.1026, 0], ["As", "2a", 0, 0.6634, 0.4612], ["O", "2a", 0, 0.3377, 0.4009], ["O", "2a", 0, 0.6912, 0.8032], ["O", "4b", 0.1818, 0.8339, 0.3124]], "relaxed_in": "r²SCAN", "before_relaxation": {"source": "a calculated one from the Alexandria database", "space_group": "Pmn2_1", "cell": {"a": 7.135, "b": 5.15, "c": 5.007}, "sites": [["Bi", "2a", 0, 0.094, 0], ["As", "2a", 0, 0.6632, 0.4538], ["O", "2a", 0, 0.3402, 0.3883], ["O", "2a", 0, 0.6907, 0.7946], ["O", "4b", 0.1838, 0.8358, 0.3049]]}}, "notes_on_the_results": {"notes": ["Through its 6 O, Bi shares an edge with 1 As, and corners with 4 Bi (Bi–O–Bi 131°) and 4 As. Through its 4 O, As shares an edge with 1 Bi, and corners with 4 Bi.", "The crystal lies 37 meV per atom above another structure of this formula, a measured one (COD 9011234) in space group P2_1/c. That structure has a formation energy of −1.429 eV per atom and 13.5 Å³ per atom, and is listed with 24 atoms in its primitive cell. On its own mesh of k-points, that structure's gap is 4.0 eV in r²SCAN.", "No moments survive from a start with parallel spins.", "The band gap is indirect, from a point near k = (0.37, 0.5, 0) to a point near k = (0.29, 0.5, 0). At their nearest, the two edges' k-points lie 0.08 Å⁻¹ apart. The least direct gap lies at a point near k = (0.33, 0.5, 0). Here k is in the reciprocal axes of the conventional cell.", "Without spin–orbit coupling, a wide gap in r²SCAN of an oxide of Bi is typically within about 10% of the measured edge of absorption."]}, "run_times": {"relaxation_and_ground_state": ["The learned potential PET-MAD, first guess at the structure, which DFT may not use (12 atoms): 23 s on 4 vCPUs (Intel Xeon).", "r²SCAN single point, 3 runs (12 atoms): from 8 s (36 k-points) to 19 s (216 k-points) on 4 vCPUs, summing to 40 s.", "r²SCAN relaxation (12 atoms, 72 k-points, 5 steps): 26 s on 4 vCPUs (Intel Xeon).", "r²SCAN single point with band energies, 4 runs (12 atoms, 72 k-points): from 8 s (bands at 16 k-points) to 24 s (bands at 95 k-points) on 4 vCPUs, summing to 51 s.", "r²SCAN+SOC single point with band energies, 2 runs (12 atoms, 36 k-points): 6 s (with a search for the band edges over many further k-points) and 11 s (bands at 14 k-points) on 16 vCPUs (AMD EPYC).", "Together these used 14 vCPU-minutes."]}}